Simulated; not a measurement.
{"formula": "BaSr2As4", "space_group": "Fdd2", "property": "band gap under pressure", "method": {"name": "r²SCAN+rVV10, from cells of slightly less and more volume with the shape and atoms relaxed, at 0 K", "program": "dft", "known_error": "In our tests of r²SCAN on nine mostly stiff crystals without moments, the gap's dE/d ln V was on average 1.0 eV from the measured one and its dE/dP 7 meV per GPa, though a soft crystal's error per GPa can be many times that."}, "caution": "Some of these results are doubtful; see the notes after them.", "values": {"gap_slope_with_pressure_meV_per_GPa": -22.0, "gap_slope_with_log_volume_eV": 0.87, "least_direct_gap_slope_with_log_volume_eV": 0.9, "hydrostatic_bulk_modulus_GPa": 39.6}, "structure": {"cell": {"a": 14.885, "b": 18.065, "c": 6.208}, "sites": [["Ba", "8a", 0, 0, 0], ["Sr", "16b", 0.0024, 0.166, 0.4804], ["As", "16b", 0.0819, 0.3278, 0.5015], ["As", "16b", 0.087, 0.4971, 1.0029]], "relaxed_in": "r²SCAN+rVV10", "starting_structure": "a calculated one, made by putting other elements into a structure from the Materials Project or the Crystallography Open Database and relaxing it with the learned potential PET-OMat"}, "ground_state": {"method": "r²SCAN+rVV10", "program": "dft", "energy_above_hull_meV_per_atom": 12, "band_gap_eV": 0.82, "magnetic_order": "none"}, "notes_on_the_results": {"notes": ["With 2% less and more volume (steps of 0.02 in ln V), and the shape and atoms relaxed, the pressure changes by +0.83 and −0.75 GPa, which is a bulk modulus of 39.6 GPa. Each 1% of volume changes a by 0.40%, b by 0.24% and c by 0.36%.", "The r²SCAN+rVV10 gap changes by −17 meV when squeezed and by +18 meV when stretched, so dE/d ln V is 0.87 eV and dE/dP is −22.0 meV per GPa.", "The least direct gap changes by −18 meV when squeezed and by +18 meV when stretched, so its dE/d ln V is 0.90 eV and its dE/dP is −22.8 meV per GPa.", "A slope of under 1 eV in the volume is within the method's error, so even its sign is unsure.", "The remaining notes are on the crystal's structure and ground state.", "At its size, the gap in r²SCAN+rVV10 is typically 20 to 40% too narrow, by our tests, and can be under half the real one."]}, "run_times": {"this_property": ["r²SCAN+rVV10 relaxation in a fixed cell, 6 runs (14 atoms, 96 k-points): from 13 s (1 step) to 37 s (5 steps) on 16 vCPUs (AMD EPYC), summing to 2.6 min.", "r²SCAN+rVV10 single point with band energies, 3 runs (14 atoms, bands at 26 k-points): from 12 s (48 k-points) to 14 s (75 k-points) on 16 vCPUs (AMD EPYC), summing to 40 s.", "Together these used 52 vCPU-minutes."]}}